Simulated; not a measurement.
{"formula": "Cu2CdSiTeS3", "space_group": "Cm", "property": "lattice thermal conductivity", "of": {"temperature_K": 300}, "method": {"name": "the phonons' Boltzmann equation with three-phonon, four-phonon and isotope scattering, and wave-like tunnelling between branches, on forces from r²SCAN", "program": "The DFT code, phono3py 4.13 and FourPhonon 1.3, with our own scripts for the force constants", "known_error": "In our test of r²SCAN near 300 K on 44 crystals that are bonded in three dimensions, it lay typically 13% above single crystals' measured values and 50% above polycrystals', and one in ten was off by a factor of 2."}, "notes": ["Te and S are ordered here on sites with like surroundings, over which a real sample may mix them at random. The conductivity is the ordered model's. Scattering by disorder is left out, so the disordered alloy's may be several times lower, above all where it mixes unlike masses.", "The conductivity is a mean over directions, for the perfect lattice as it is at 0 K, whether or not that survives to this temperature.", "The force constants were fitted to the forces in 178 randomly displaced supercells, with Born charges found by perturbation theory with r²SCAN.", "The strongest bonds set the cubic forces' share, which says little of a loosely held atom.", "The carriers' medians are weighted by the heat that each mode carries, and that of the free path needn't be the product of the other two. These medians follow whichever modes still carry the heat, so more scattering can raise them.", "Branches are counted from the lowest at each wavevector.", "The phonons' mesh has 1,458 wavevectors, and a listed mode's share of the heat is that of all its equivalent wavevectors together. The modes nearest Γ also stand for the longer waves that the mesh misses, so their shares, and those of the lowest frequencies, depend on the mesh.", "Tunnelling between branches is in the conductivity, and is left out of the shares of the heat and of the medians.", "The grains' walls are taken to scatter every phonon. The values by axis within one grain have the bulk crystal's tunnelling.", "Wavevectors q are in the reciprocal axes of the conventional cell.", "The values leave out spin–orbit coupling.", "The remaining notes are on the crystal's structure and ground state.", "r²SCAN puts Cu's and Ag's filled d levels too high, so such a compound's gap is typically 0.6 to 1.1 eV too narrow, and can close."], "structure": {"cell": {"a": 7.997, "b": 7.938, "c": 6.551, "beta": 125.76}, "sites": [["Cu", "4b", 0, 0.2243, 0], ["Cd", "2a", 0.4897, 0, 0.4568], ["Si", "2a", 0.9613, 0, 0.4619], ["Te", "2a", 0.3454, 0, 0.7517], ["S", "2a", 0.8821, 0, 0.7249], ["S", "4b", 0.3495, 0.2834, 0.2149]], "relaxed_in": "r²SCAN", "starting_structure": "a calculated one from the Open Quantum Materials Database"}, "values": {"conductivity_W_per_m_K": 3.4, "conductivity_by_axis_W_per_m_K": {"a": 3.8, "b": 3.4, "c": 3.4}, "principal_conductivities_W_per_m_K": [3.1, 3.4, 3.8], "isotopically_pure_conductivity_W_per_m_K": 3.5, "conductivity_in_100_nm_grains_W_per_m_K": 1.5, "conductivity_by_axis_within_one_100_nm_grain_W_per_m_K": {"a": 1.6, "b": 1.6, "c": 1.4}, "frequency_below_which_heat_is_carried_in_100_nm_grains_cm-1": {"50%": 37, "90%": 71}, "percent_of_heat_by_the_lowest_three_branches_in_100_nm_grains": 84, "lattice_thermal_diffusivity_mm2_per_s": 1.9, "isochoric_heat_capacity_MJ_per_m3_K": 1.78, "heat_carriers": {"median_free_path_nm": 150, "median_speed_km_per_s": 2.3, "median_lifetime_ps": 48, "percent_of_heat_capacity_that_carries_half_the_heat": 0.21}, "frequency_below_which_heat_is_carried_cm-1": {"50%": 29, "90%": 53}, "percent_of_heat_by_frequency_cm-1": {"0 to 20": 28, "20 to 30": 25, "30 to 40": 25, "40 to 50": 10, "50 to 60": 5, "60 to 70": 2, "over 70": 5}, "percent_of_heat_by_branch": {"1": 35, "2": 34, "3": 23, "4": 1, "5": 1, "6": 1, "7 to 24": 3}, "modes_that_carry_the_most_heat": [{"branch": 1, "at": "q = (1/9, 1/9, 0)", "equivalent_wavevectors": 4, "frequency_cm-1": 16, "speed_km_per_s": 2.6, "lifetime_ps": 190, "percent_of_heat": 4.2}, {"branch": 2, "at": "q = (1/9, 0, 0)", "equivalent_wavevectors": 2, "frequency_cm-1": 13, "speed_km_per_s": 2.3, "lifetime_ps": 390, "percent_of_heat": 4.1}, {"branch": 3, "at": "q = (0, 1/9, 0)", "equivalent_wavevectors": 2, "frequency_cm-1": 22, "speed_km_per_s": 4.7, "lifetime_ps": 110, "percent_of_heat": 3.5}, {"branch": 2, "at": "q = (1/9, 0, −1/9)", "equivalent_wavevectors": 2, "frequency_cm-1": 13, "speed_km_per_s": 2.4, "lifetime_ps": 310, "percent_of_heat": 3.5}, {"branch": 1, "at": "q = (1/9, 0, −1/9)", "equivalent_wavevectors": 2, "frequency_cm-1": 13, "speed_km_per_s": 2.3, "lifetime_ps": 300, "percent_of_heat": 3.3}, {"branch": 3, "at": "q = (1/9, 1/9, 0)", "equivalent_wavevectors": 4, "frequency_cm-1": 34, "speed_km_per_s": 4.3, "lifetime_ps": 48, "percent_of_heat": 2.8}, {"branch": 2, "at": "q = (0, 1/9, 0)", "equivalent_wavevectors": 2, "frequency_cm-1": 14, "speed_km_per_s": 2.9, "lifetime_ps": 210, "percent_of_heat": 2.8}, {"branch": 3, "at": "q = (1/9, 1/9, −1/9)", "equivalent_wavevectors": 4, "frequency_cm-1": 34, "speed_km_per_s": 4.1, "lifetime_ps": 49, "percent_of_heat": 2.6}], "heat_capacity_weighted_anharmonic_linewidth_percent_of_frequency": 3.8, "cubic_forces_at_classical_thermal_displacements_percent_of_harmonic": 21, "four_phonon_percent_of_heat_carrying_phonons_scattering": 14, "tunnelling_percent_of_conductivity": 3}, "ground_state": {"method": "r²SCAN", "program": "dft", "energy_above_hull_meV_per_atom": 58, "magnetic_order": "none"}, "notes_on_the_results": {"notes": ["The direction of the lowest principal value lies 4° from the normal to a and b.", "The conductivity would be 17% higher without four-phonon scattering, and unchanged in the relaxation-time approximation.", "Our own correction for the longest sound waves, which phono3py's mesh samples poorly, gives 19% of the conductivity.", "Tunnelling isn't calculated again for the mean values without four-phonon scattering, with one isotope of each element and in grains, but is held at 0.10 W/(m K).", "By the fitted force constants, the lowest optical mode at Γ is 55 cm⁻¹, moving the atoms mostly along a, with 43% of its kinetic energy on Cu, 31% on Cd, 14% on Te and 13% on S; and the lowest mode of the waves that double the cell, at q = (1/2, 1/2, 1/2), is 43 cm⁻¹, with 55% of its kinetic energy on Cd, 24% on Te and 11% on Cu.", "A separate calculation of its harmonic spectrum, by frozen waves, found no imaginary mode at its own wavevectors."]}, "run_times": {"this_property": ["Drawing of randomly displaced supercells: 2 s on 4 vCPUs (AMD EPYC).", "r²SCAN single point, 58 runs: from 10 s (40 atoms, 9 k-points) to 22 s (40 atoms, 12 k-points) on 16 vCPUs, summing to 15 min.", "r²SCAN single point, 124 runs: from 16 s (24 atoms, 12 k-points) to 48 s (40 atoms, 2×2×2 k-mesh) on 4 vCPUs (AMD EPYC), summing to 60 min.", "r²SCAN DFPT permittivity and Born charges with their ground state (8 atoms, 128 k-points, 432-point k-mesh for the density and further k-points of its own for the field's response): 2.0 min on 16 vCPUs (AMD EPYC).", "phono3py and FourPhonon, phonon Boltzmann transport with three-phonon scattering and randomly sampled four-phonon processes, after a fit of force constants to given forces (8 atoms, 1,458 three-phonon q-points): 4.6 min on 16 vCPUs (AMD EPYC).", "Together these used 9.7 vCPU-hours."]}}